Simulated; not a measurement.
{"formula": "LiScGe", "space_group": "P-62m", "property": "electric field gradients and quadrupole couplings", "method": {"name": "r²SCAN", "program": "dft", "known_error": "In our tests on 74 crystals, 83 quadrupole couplings of various elements lay typically 10% from the measured ones, and within 25% four times in five, though small ones can be far off."}, "notes": ["The gradients are for atoms at rest. Vzz is the tensor's principal value of largest size. A coupling is the size of eQVzz/h, for the isotope's tabulated quadrupole moment Q (Stone, IAEA, INDC(NDS)-0833, 2021). A site's number counts its element's sites in the structure's order."], "caution": "Some of these results are doubtful; see the notes after them.", "structure": {"cell": {"a": 6.679, "c": 4.061}, "sites": [["Li", "3f", 0.2341, 0, 0], ["Sc", "3g", 0.5693, 0, 0.5], ["Ge", "1b", 0, 0, 0.5], ["Ge", "2c", "1/3", "2/3", 0]], "relaxed_in": "r²SCAN", "starting_structure": "a calculated one from the Open Quantum Materials Database"}, "values": {"sites": {"Li": {"Vzz_1e21_V_per_m2": 0.04}, "Sc": {"Vzz_1e21_V_per_m2": 3.05, "asymmetry": 0.41, "Vzz_axis": "at right angles to c (towards a neighbouring Ge)", "isotope": "45Sc", "quadrupole_coupling_size_MHz": 16.2, "highest_NQR_line_MHz": 3.41}, "Ge1": {"Vzz_1e21_V_per_m2": -6.76, "asymmetry": 0.0, "isotope": "73Ge", "quadrupole_coupling_size_MHz": 32.0, "highest_NQR_line_MHz": 5.34}, "Ge2": {"Vzz_1e21_V_per_m2": -1.17, "asymmetry": 0.0, "isotope": "73Ge", "quadrupole_coupling_size_MHz": 5.54, "highest_NQR_line_MHz": 0.923}}}, "ground_state": {"method": "r²SCAN", "program": "dft", "energy_above_hull_meV_per_atom": 0, "magnetic_order": "none"}, "notes_on_the_results": {"notes": ["At Li, Ge1 and Ge2, a coarser mesh of k-points may change the gradient by up to a quarter, or by 0.04 × 10²¹ V/m² where it is small.", "At Li the asymmetry comes out as 0.12, and 7Li's coupling and highest NQR line as 0.037 and 0.018 MHz. Only Vzz is given as a value, and it shows only that the gradient is near zero, since in a metal so small a one may be mostly the k-mesh's noise."]}, "run_times": {"this_property": ["r²SCAN single point with electric field gradients (9 atoms, 2,880 k-points): 25 s on 16 vCPUs (Intel Xeon).", "r²SCAN single point with electric field gradients (9 atoms, 1,600 k-points): 40 s on 4 vCPUs (Intel Xeon).", "Together these used 9.3 vCPU-minutes."]}}